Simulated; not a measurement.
{"formula": "Na3Y2PuSe6", "space_group": "C2/m", "property": "altermagnetism and spin splitting", "method": {"name": "r²SCAN+rVV10", "program": "dft", "known_error": "Its classing of a given order agreed with a second analysis for all 137 antiferromagnets in our tests, so it is as sure as the calculated order and structure."}, "notes": ["These values belong to the calculated collinear order, which may well not be the real one, and another order would have others.", "The values leave out spin–orbit coupling.", "The remaining notes are on the crystal's structure and ground state.", "A partly filled 5f shell has several states in r²SCAN, and a calculation can end in one that is up to 0.1 eV per atom above the lowest, with another gap and another ranking of the magnetic orders.", "The moments on plutonium are the spins alone, without the orbital moment, which opposes the spin and is usually as large or larger. The real moments on plutonium, and their order, may be quite different, or they may vanish. With five 5f electrons plutonium's real moment is about 1 μB at most, and with six it is zero, so a larger spin here doesn't mean a larger real moment.", "r²SCAN puts the filled 5f levels of plutonium too high and the empty ones too low, so the real gap may be much wider than r²SCAN's.", "With spin–orbit coupling a gap in r²SCAN+rVV10 is usually too narrow, so it needn't be nearer the real one than the gap without.", "r²SCAN+rVV10 can choose the wrong magnetic order, or give one to a crystal that really has none."], "caution": "The crystal's structure or ground state is in some doubt; see the notes after the results.", "values": {"is_altermagnet": false, "largest_spin_moment_within_a_sphere_μB": 4.81}, "structure": {"cell": {"a": 7.186, "b": 12.472, "c": 7.257, "beta": 109.33}, "sites": [["Na", "2a", 0, 0, 0], ["Na", "4g", 0, 0.3344, 0], ["Y", "4h", 0, 0.1668, 0.5], ["Pu", "2d", 0, 0.5, 0.5], ["Se", "4i", 0.2396, 0, 0.7344], ["Se", "8j", 0.2475, 0.3306, 0.7344]], "relaxed_in": "r²SCAN+rVV10", "starting_structure": "a calculated one from the Alexandria database"}, "ground_state": {"method": "r²SCAN+rVV10", "program": "dft", "energy_above_hull_meV_per_atom": 1, "magnetic_order": "antiferromagnetic", "kind_of_order_is_decided_in_this_method": false}, "notes_on_the_results": {"notes": ["In the calculated order, spins are opposed in 2/3 of the Pu–Pu pairs at 7.19 Å and in none at 7.26 Å. The real crystal's pattern can be another.", "It isn't an altermagnet, since a translation takes one spin's atoms to the other's, which makes the two spins' bands the same at every k-point. None of the orders that were searched is one.", "The remaining notes are on the crystal's structure and ground state.", "The ground state's band edges weren't searched for again with spin–orbit coupling, so its gap with that may be too wide."]}}